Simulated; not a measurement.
{"formula": "RhIr", "space_group": "P4/mmm", "property": "relaxed structure and formation energy", "method": {"name": "r²SCAN", "program": "our DFT code", "known_error": "On alloys and other crystals with few anions or none in our tests, it missed measured formation enthalpies by 0.05 eV per atom and volumes by 1.5% on average. Its competing phases and elements may have used any of our builds. Put on one zero, their energies agreed within 0.13 meV per atom in nine of ten, but about one magnetic run in fifty ended in another state."}, "notes": ["A learned potential took the relaxation's first steps, and DFT finished it. No distortion of lower symmetry was looked for, except any that an order of spins or orbitals brings, so the crystal may be unstable against one.", "The values with spin–orbit coupling rest on a further run, with no atom moved. All the others leave it out. In our tests on six compounds, our DFT code and VASP differed by 0.01 eV per atom on average in the coupling's effect on the formation energy.", "The hull is built from a list of measured and predicted phases of these elements, in the same method. Most of those were relaxed by a learned potential and then loosely by DFT, which in a few left the potential's cell as it was.", "In our tests the cohesive energies of 22 transition metals missed by 0.4 eV per atom on average, and a compound carries its elements' errors in proportion.", "The states at the Fermi level are averaged over about 0.1 eV.", "The formation energy is relative to fcc Rh and fcc Ir."], "values": {"formation_energy_eV_per_atom": -0.014, "energy_above_hull_meV_per_atom": 14, "cohesive_energy_eV_per_atom": 6.3, "band_gap_eV": 0.0, "states_at_fermi_level_per_eV_per_atom": 1.06, "unenhanced_sommerfeld_coefficient_mJ_per_K2_per_mol_of_atoms": 2.5, "density_g_per_cm3": 17.57, "volume_Å3_per_atom": 13.95, "magnetic_order": "none", "formation_energy_with_spin_orbit_eV_per_atom": -0.026, "band_gap_with_spin_orbit_eV": 0.0, "states_at_fermi_level_with_spin_orbit_per_eV_per_atom": 1.07, "dimensions_of_bonding": 3, "is_polar": false, "nearest_neighbours_Å": {"Ir–Ir": 2.7, "Rh–Rh": 2.7}, "neighbours": {"Rh": "4 Rh at 2.70 Å and 8 Ir at 2.70 Å [cuboctahedron]", "Ir": "4 Ir at 2.70 Å and 8 Rh at 2.70 Å [cuboctahedron]"}, "lowest_mixture_of_other_formulas": [{"formula": "Rh4Ir5", "space_group": "I4/mmm", "share_of_atoms": 0.75, "formation_energy_eV_per_atom": -0.028, "structure_is_from": "OQMD"}, {"formula": "Rh2Ir", "space_group": "Immm", "share_of_atoms": 0.25, "formation_energy_eV_per_atom": -0.025, "structure_is_from": "Alexandria"}], "energy_above_that_mixture_meV_per_atom": 14}, "structure": {"cell": {"a": 2.699, "c": 3.829}, "sites": [["Rh", "1a", 0, 0, 0], ["Ir", "1d", 0.5, 0.5, 0.5]], "relaxed_in": "r²SCAN", "before_relaxation": {"source": "a calculated one from the Alexandria database", "space_group": "P4/mmm", "cell": {"a": 2.726, "c": 3.857}, "sites": [["Rh", "1a", 0, 0, 0], ["Ir", "1d", 0.5, 0.5, 0.5]]}}, "notes_on_the_results": {"notes": ["Another structure of this formula, one from the Materials Project in space group R-3m, lies 11 meV per atom below the crystal. That structure has a formation energy of −0.025 eV per atom and 14.0 Å³ per atom, and is listed with 2 atoms in its primitive cell. On its own mesh of k-points, that structure's gap is zero in r²SCAN.", "No lower state came from starting with parallel or opposed spins."]}, "run_times": {"relaxation_and_ground_state": ["The learned potential PET-MAD, first guess at the structure, which DFT may not use (2 atoms): 15 s on 4 vCPUs (Intel Xeon).", "Our DFT code, r²SCAN single point, 16 runs: from 4 s (2 atoms, 1,936 k-points, light settings) to 14 s (4 atoms, 1,008 k-points, spin-polarised, light settings) on 4 vCPUs (Intel Xeon), summing to 2.1 min.", "Our DFT code, r²SCAN relaxation, 2 runs (2 atoms): 10 s (2,916 k-points, 5 steps) and 14 s (6,936 k-points, 4 steps) on 4 vCPUs (Intel Xeon).", "Our DFT code, r²SCAN single point with band energies (2 atoms, 1,400 k-points, bands at 603 k-points): 7 s on 4 vCPUs (Intel Xeon).", "Our DFT code, r²SCAN single point with density of states (2 atoms, 5,324 k-points): 18 s on 4 vCPUs (Intel Xeon).", "Our DFT code, r²SCAN+SOC single point with density of states (2 atoms, 5,324 k-points): 16 s on 16 vCPUs (Intel Xeon).", "Together these used 17 vCPU-minutes."]}}